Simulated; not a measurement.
{"title": "AlCl₃(g) → AlCl₂* + Cl*, at an atom of a step's edge and the lower terrace's nearest (bare C and bare Si) on otherwise H-covered 4H-SiC(0001) with bilayer steps", "sort": "dissociative adsorption", "process": "epitaxy on 4H-SiC from the vapour, or its doping, pretreatment or contamination", "equation": "AlCl₃(g) → AlCl₂* + Cl*", "surface": "H-covered 4H-SiC(0001) with bilayer steps: the face that ends in Si, with a strip of the top bilayer, four zigzag chains wide, that runs along ⟨11-20⟩ and repeats every eight. The slab is two atomic layers thinner between the strips. The site is at the edge that ends in atoms with one dangling bond each. At the other edge, a top atom of Si is bonded to the lower terrace, and one of C bears two H. The terraces are far narrower than an off-axis wafer's, and only one of the polytype's two sorts of bilayer is on top. Each dangling bond bears H, except at the reacting site. The site is an atom of a step's edge and the lower terrace's nearest (C and Si), which are bare. What it costs to uncover a site isn't counted. In the equation, * marks a group on the surface.", "molecules": ["aluminium trichloride"], "series": [{"series": "dissociative adsorption, as the reaction changes (crystal: 4H-SiC; face: (0001) with bilayer steps; cover of the other sites: H; at an atom of a step's edge and the lower terrace's nearest (bare C and bare Si))", "what_changes": "the reaction", "here": "AlCl₃(g) → AlCl₂* + Cl*"}, {"series": "dissociative adsorption, as the site changes (reaction: AlCl₃(g) → AlCl₂* + Cl*; crystal: 4H-SiC; face: (0001) with bilayer steps; cover of the other sites: H)", "what_changes": "the site", "here": "at an atom of a step's edge and the lower terrace's nearest (bare C and bare Si)"}, {"series": "dissociative adsorption, as the face changes (reaction: AlCl₃(g) → AlCl₂* + Cl*; crystal: 4H-SiC; cover of the other sites: H; site: an atom of a step's edge and the lower terrace's nearest)", "what_changes": "the face", "here": "(0001) with bilayer steps, at an atom of a step's edge and the lower terrace's nearest (bare C and bare Si)"}], "method": {"slab": "The slab has 6 atomic layers, and was built at the bulk's r²SCAN+rVV10 lattice constants. Its lowest two layers are held, as is the underside's ending of H. The top's reconstruction and cover were chosen, and weren't tested against others. For this record DFT relaxed all but the 96 held atoms of the slab's 222 (Si₈₀C₈₀H₆₂), in a periodic cell of 12.30 by 21.30 Å at 90° (2.62 nm²) that is 25 Å high.", "dft": "Plane-wave PAW DFT in our DFT code, with a cutoff of 510 eV (around which the plane waves fade out), the single k-point (0.25, 0.25), Gaussian smearing of 0.02 eV and a dipole correction. Each gas is one molecule in a box, at the same cutoff. Structures were converged on r²SCAN+rVV10's own forces, to 0.03 eV/Å unless a doubt says otherwise, by our optimiser, in which a learned potential only chooses the next point. Each energy is then a single point with a search for lower electronic states, magnetic ones included. The values in HSE06-D3(BJ), rev-vdW-DF2 and RPBE are such single points on r²SCAN+rVV10's structures, and not those methods' own minima or saddles. RPBE has no dispersion term, so can put a state that dispersion binds, as it does a large adsorbed molecule, far too high.", "search": "Paths were searched with the potential PET-MAD (PET-MAD-S 1.6, learned from r²SCAN without spin), with D3(BJ) added. From 2 choices of reacting atoms it relaxed 80 poses with the bonds half made, tried to climb from 2 of them to saddles, and drove the bonds from 26 other starts, and found 12 paths, repeats included. The choices were of these sorts: AlCl₂ goes to the C atom and Cl to the Si atom; AlCl₂ goes to the Si atom and Cl to the C atom. DFT puts this surface lowest with opposed spins on its two bare atoms, but the potential knows no spin and searched on the closed shell's structure, so a radical's route could have been missed. One of the lowest paths was then tried in DFT. A lower path, or another reaction altogether, may exist. Any barrier between the gas and the path's start wasn't searched for in DFT.", "zero_point_terms": "They are harmonic, from the vibrations of 14 atoms at and around the reacting bonds, with all the others held. Each is for r²SCAN+rVV10's own states, and needn't suit a method whose value is between others."}, "known_errors": ["This sort of step missed our check against measurements. Against 3 measured activation energies of hydrides' and HCl's sticking on Si(001) and Ge(001), with zero-point terms added and the lowest of our mechanisms for each, r²SCAN+rVV10 was off by 0.33 eV on average (98% of their mean size), and too low in each. On the same structures the error was 0.26 eV (77%) in HSE06-D3(BJ), 0.21 eV (62%) in rev-vdW-DF2, 0.19 eV (57%) in RPBE. An apparent activation energy of sticking is only a rough measure of the saddle's energy from the gas.", "In 94 random steps of this kind, a second search with two to four times the tries found a path more than 0.1 eV lower, or one with no barrier, in 6, where barriers averaged 1.0 eV. Six slower ones hadn't ended, and neither search can find a mechanism that wasn't among its routes.", "On our structures, mostly of non-metals, VASP's single points repeated 133 of r²SCAN+rVV10's barriers to 0.008 eV on average (1% of their mean size), and 159 reaction energies to 0.012 eV (1%). A finer k-mesh moved such values by under 0.01 eV on average (under 1%), and by 0.17 eV at most.", "Energies are electronic ones, extrapolated to no smearing, with no zero-point, thermal or entropy terms and no spin–orbit coupling. They hold for this slab and coverage, and the slab's size wasn't varied for this case."], "reacting_bonds": {"site_and_mechanism": "AlCl₂ goes to the C atom and Cl to the Si atom", "bonds_to_form": ["Al223–C30", "Cl224–Si50"], "bonds_to_break": ["Al223–Cl224"]}, "outcome": "No stable product was found. The atoms were dragged into the product's bonding, and fell out of it when they were let go.", "values": [{"quantity": "barrier", "definition": "No saddle was found, in r²SCAN+rVV10. The other methods didn't test that.", "eV": null}, {"quantity": "adsorption energy", "definition": "The energy of the path's start less that of the reactants apart. It's negative where the gas binds. In that state Si50–Cl224 formed already, though none of the step's bonds has parted. Only places near the reacting sites were searched.", "eV": {"r²SCAN+rVV10": -3.65, "HSE06-D3(BJ)": -4.18, "rev-vdW-DF2": -3.59, "RPBE": -2.3}, "agreement": "The slab's 3 methods with dispersion agree on the sign, and span 0.59 eV, or 16% of r²SCAN+rVV10's value. RPBE, without dispersion, has the same sign as r²SCAN+rVV10.", "zero_point_term_to_add_eV": {"r²SCAN+rVV10": 0.07}}], "states": {"about": "All of these are r²SCAN+rVV10's, unless a key names another method. An atom's number is its place in the cell, and a bonded neighbour is any atom within about 1.3 times the sum of the covalent radii, which at a saddle can be a mere contact. Energies count from the surface before the step, with any arriving gas far away. Stiff vibrations are the harmonic ones above 1300 cm⁻¹, of the atoms around the reacting bonds alone. Bader's charges are left out where their basins were doubtful, and on a slab with covalent bonds between like atoms, where their signs can mislead. Löwdin's are on another scale, and are too positive by the electrons that their orbitals miss, as their mean shows. Atoms' moments are Hirshfeld's. A slab's gap and edges are those of the whole thin slab at its k-points, surface states and underside included, so they aren't the material's own. Those points omit Γ, so they can overstate even the slab's gap, and serve only to compare states. Where a molecule has no bound empty level, its LUMO is a state of its box. The dipole is the whole cell's, and is positive where its positive end is on top.", "in_order": [{"state": "the surface before the step", "is": "a minimum", "stiff_vibrations_per_cm": [2176, 2184], "bonded_neighbours_Å": {"C30": "Si46 1.84, Si14 1.84, Si15 1.85", "Si50": "C82 1.88, C86 1.88, C85 1.88"}, "loewdin_charges_e": {"C30": -0.8, "Si50": 0.83, "mean of all atoms": 0.04}, "moments_muB": {"cell": 0.0, "C30": 0.57, "Si50": -0.55}, "gap_eV": {"r²SCAN+rVV10": 1.09, "HSE06-D3(BJ)": 1.58}, "band_edges_from_the_vacuum_eV": {"r²SCAN+rVV10": {"highest_filled": -5.36, "lowest_empty": -4.27}, "HSE06-D3(BJ)": {"highest_filled": -5.56, "lowest_empty": -3.98}}, "dipole_e_Å": -2.43}, {"state": "the arriving gas", "is": "a molecule of AlCl₃", "lengths_Å": {"Al223–Cl224": 2.07}, "bonded_neighbours_Å": {"Al223": "Cl225 2.07, Cl226 2.07, Cl224 2.07", "Cl224": "Al223 2.07"}, "loewdin_charges_e": {"Al223": 1.07, "Cl224": -0.28, "mean of all atoms": 0.06}, "homo_lumo_gap_eV": {"r²SCAN+rVV10": 6.51, "HSE06-D3(BJ)": 7.14}}, {"state": "the path's start", "is": "a minimum", "energy_eV": -3.65, "lengths_Å": {"Al223–C30": 1.99, "Cl224–Si50": 2.18, "Al223–Cl224": 2.38}, "stiff_vibrations_per_cm": [2165, 2226], "bonded_neighbours_Å": {"C30": "Si15 1.88, Si14 1.89, Si46 1.90, Al223 1.99", "Si50": "C86 1.85, C85 1.85, C82 1.85, Cl224 2.18", "Al223": "C30 1.99, Cl225 2.12, Cl226 2.13, Cl224 2.38, Si14 2.98, Si15 3.05", "Cl224": "Si50 2.18, Al223 2.38"}, "loewdin_charges_e": {"C30": -1.06, "Si50": 1.13, "Al223": 0.89, "Cl224": -0.12, "mean of all atoms": 0.04}, "gap_eV": {"r²SCAN+rVV10": 3.4, "HSE06-D3(BJ)": 4.02}, "dipole_e_Å": -2.98, "other_bonds_since_the_reactants": "Si14–Al223 and Si15–Al223 formed"}, {"state": "the path's end", "is": "no minimum, but the point to which the atoms were dragged", "energy_eV": -3.38, "lengths_Å": {"Al223–C30": 1.97, "Cl224–Si50": 2.12, "Al223–Cl224": 2.88}, "other_bonds_since_the_reactants": "Si14–Al223 and Si15–Al223 formed"}]}, "structures": {"about": "Positions in Å of the reacting groups and the atoms that hold them, with the vacuum along +z. The slab is periodic in its plane, so two bonded atoms may be printed a cell apart. The minima and saddles are r²SCAN+rVV10's.", "the path's start": "Si14 3.07 8.71 12.76; Si15 6.14 8.76 12.77; C30 4.60 9.68 12.22; Si46 4.62 9.76 10.32; Si50 3.08 12.45 10.11; C82 3.07 10.66 9.64; C85 1.54 13.33 9.61; C86 4.62 13.33 9.59; Al223 4.49 11.22 13.47; Cl224 3.08 12.73 12.28; Cl225 6.24 12.19 14.20; Cl226 3.13 11.15 15.09"}, "run_times": ["relaxations with the learned potential PET-MAD and D3(BJ) (222 atoms): 46 s on 8 vCPUs (AMD EPYC).", "r²SCAN+rVV10 relaxation in our DFT code, with the learned potential PET-MAD choosing the steps, 5 runs (222 to 226 atoms): 60 to 853 s each on 16 vCPUs (AMD EPYC).", "r²SCAN+rVV10 single point in our DFT code, with a search for lower electronic states, 7 runs (222 to 226 atoms): 210 to 611 s each on 16 vCPUs (AMD EPYC, Intel Xeon).", "search for the step's paths with the learned potential PET-MAD and D3(BJ) (226 atoms): 2,811 s on 16 vCPUs (AMD EPYC).", "r²SCAN+rVV10 relaxation of a molecule in our DFT code, with the learned potential PET-MAD choosing the steps (4 atoms): 15 s on 8 vCPUs (AMD EPYC).", "r²SCAN+rVV10 single point of a molecule in our DFT code, with a search for lower electronic states (4 atoms): 17 s on 8 vCPUs (AMD EPYC).", "r²SCAN+rVV10 search for saddles and their ends in our DFT code, with the learned potential PET-MAD choosing the steps (226 atoms): 2,974 s on 16 vCPUs (AMD EPYC).", "rev-vdW-DF2 single point of a molecule in our DFT code, with a search for lower electronic states (4 atoms): 14 s on 8 vCPUs (AMD EPYC).", "RPBE single point of a molecule in our DFT code, with a search for lower electronic states (4 atoms): 5 s on 8 vCPUs (AMD EPYC).", "HSE06-D3(BJ) single point of a molecule in our DFT code, with a search for lower electronic states (4 atoms): 14 s on 8 vCPUs (AMD EPYC).", "rev-vdW-DF2 single point in our DFT code, with a search for lower electronic states, 2 runs (222 to 226 atoms): 107 to 262 s each on 16 vCPUs (AMD EPYC).", "RPBE single point in our DFT code, with a search for lower electronic states, 2 runs (222 to 226 atoms): 143 to 288 s each on 16 vCPUs (AMD EPYC).", "HSE06-D3(BJ) single point in our DFT code, with a search for lower electronic states, 2 runs (222 to 226 atoms): 24 to 26 s each on one H200.", "r²SCAN+rVV10 force constants by finite differences in our DFT code (4 atoms): 72 s on 8 vCPUs (AMD EPYC).", "r²SCAN+rVV10 force constants by finite differences in our DFT code, 2 runs (222 to 226 atoms): 1,823 to 4,084 s each on 16 vCPUs (AMD EPYC).", "search for the lowest product with the learned potential PET-MAD and D3(BJ) (226 atoms): 394 s on 16 vCPUs (AMD EPYC)."]}